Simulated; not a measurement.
{"formula": "Li8N2Se", "space_group": "I4_1md", "property": "point defect", "of": {"defect": "Ce on Li's site", "site": ["Li", "4a", 0, 0, 0.4229]}, "method": {"name": "r²SCAN supercell at one k-point, searched from several starting structures in PBEsol, corrected for its size, and set against HSE06's band edges", "program": "VASP 6.6.1, with our DFT code for the band edges and the permittivity, and pydefect 0.10.1 for the correction", "known_error": "Levels of a 4f shell weren't checked against measurement, but in r²SCAN Eu's lay 1.1 and 2.9 eV nearer the valence band, in two crystals, than an empirical model of spectra puts them; formation energies were 0.5 eV off for Schottky and Frenkel pairs, nearly all in halides, and a like calculation of neutral oxygen vacancies was 0.8 eV off."}, "notes": ["Aligned by the mean electrostatic potential, HSE06's valence-band top lies 0.59 eV below r²SCAN's, and its conduction-band bottom 0.12 eV below r²SCAN's, whose gap is 2.53 eV with the supercell's settings. Unless it is said below, a deep level stays put while those edges move, so its depth changes by that edge's shift.", "The remaining notes are on the crystal's structure and ground state.", "The gap in r²SCAN is typically 20 to 30% too narrow, by our tests."], "structure": {"cell": {"a": 7.02, "c": 9.897}, "sites": [["Li", "4a", 0, 0, 0], ["Li", "4a", 0, 0, 0.4229], ["Li", "8b", 0, 0.1533, 0.1935], ["Li", "16c", 0.1881, 0.2353, 0.5584], ["N", "8b", 0, 0.2685, 0.3841], ["Se", "4a", 0, 0, 0.7349]], "relaxed_in": "r²SCAN", "starting_structure": "a calculated one from the Materials Project"}, "values": {"host_band_gap_eV": 3.0, "stable_charges": [3, 2, 1, 0], "transition_levels": [{"charges": "+3/+2", "above_valence_band_eV": 1.44, "below_conduction_band_eV": 1.57}, {"charges": "+2/+1", "above_valence_band_eV": 2.69, "below_conduction_band_eV": 0.31}, {"charges": "+1/0", "above_valence_band_eV": 2.86, "below_conduction_band_eV": 0.14}], "formation_energy_with_fermi_level_at_valence_band_top_eV": {"+3": -1.89, "+2": -0.46, "+1": 2.23, "0": 5.09, "-1": 8.5, "-2": 11.19, "-3": 14.99}, "formation_energy_with_fermi_level_in_mid_gap_eV": 2.54, "growth_for_these_energies": {"favours_the_defect": "most", "chemical_potentials_from_elements_at_0_K_eV": {"Ce": -2.0, "Li": 0.0}, "in_equilibrium_with": ["elemental Li", "solid Li₂Se from the Materials Project", "solid Li₂CeN₂ from the Materials Project"]}, "unpaired_electrons": {"+3": 0, "+2": 1, "+1": 2, "0": null}, "capture_of_a_carrier": {"charge_before": 3, "captures": "electron", "zero_phonon_line_eV": 1.57, "relaxation_energy_eV": 1.26, "mean_phonon_energy_meV": null, "huang_rhys_factor": null, "classical_barrier_to_nonradiative_capture_eV": null, "emission_peak_if_radiative_eV": null, "emission_width_at_300_K_eV": null}}, "ground_state": {"method": "r²SCAN", "program": "our DFT code", "energy_above_hull_meV_per_atom": 0, "magnetic_order": "none"}, "notes_on_the_results": {"notes": ["Charges from +3 to −3 were calculated, in a supercell of 88 atoms whose images lie 9.9 Å apart. There, at one mean-value k-point, away from Γ, VASP relaxed 35 defect structures with PBEsol, and then, with r²SCAN, the best at each charge that the defect held. A relaxation stops, often at its first step in the second functional, once it is predicted to gain under 4 meV more in the first or 8 meV in the second, and that gain is counted. One that runs out of steps may have up to 50 meV left. The size correction (after Kumagai and Oba) uses a static permittivity of 18.5 to 18.6 by axis. Of three sites it is on the one that is lowest at a charge of +3, by 0.09 and 0.45 eV in PBEsol. Its other charges were started only there, and on another site its levels may differ. Of the four sites that Li has, only three were calculated.", "No negative state was found to be stable in the gap (though the crossing (0/−2) lies only 0.05 eV inside the conduction band).", "At a charge of +3, it has 4 N at 2.14 to 2.54 Å and 2 Li at 2.55 Å, where Li had 2 N at 1.92 Å and 2 Li at 2.51 Å, and lies 1.0 Å off the site, and 3 Li atoms have moved 0.8 to 1.1 Å off their sites. At a charge of +2, with one unpaired electron and 91% of the atoms' spin on one Ce, it has 3 N at 2.20 to 2.39 Å, 3 Li at 2.63 Å and 1 Se at 3.04 Å, where Li had 2 N at 1.92 Å and 3 Li at 2.51 to 2.55 Å, and lies 1.3 Å off the site, and one Li atom has moved 2.2 Å away from the defect's site. At a charge of +1, with two unpaired electrons and 73% of the atoms' spin on one Ce, it has 3 N at 2.28 to 2.35 Å, 3 Li at 2.66 to 2.69 Å and 1 Se at 3.02 Å, where Li had 2 N at 1.92 Å and 3 Li at 2.51 to 2.55 Å, and lies 1.4 Å off the site, and 2 Li atoms have moved 1.2 to 1.5 Å away from the defect's site. At a charge of 0, with three unpaired electrons and 61% of the atoms' spin on one Ce, it has 3 N at 2.20 to 2.41 Å, 3 Li at 2.63 to 2.67 Å and 1 Se at 3.04 Å, where Li had 2 N at 1.92 Å and 3 Li at 2.51 to 2.55 Å, and lies 1.4 Å off the site, and one Li atom has moved 1.4 Å away from the defect's site.", "At a charge of +3 the defect can capture an electron from the conduction-band bottom, which frees 1.57 eV. The atoms then rearrange, by 12.4 amu^½ Å in mass-weighted distance, and give 1.26 eV to phonons, so the emission peaks at 0.31 eV. Of that relaxation, 0.39 eV is the correction for the cell's size, mostly for the ions' polarisation beyond it. The motion and its forces are only those within the cell. An atom moves by 1.5 Å or more, so that distance is too long if a like site lies nearer. By the forces that set off that motion, the phonons' mean energy is 45 meV, and so the Huang–Rhys factor is 28. That makes the band 0.56 eV wide at half its height in the cold, and 0.67 eV at 300 K. The two states' parabolas cross 0.02 eV up, which is the classical barrier to capture without light. Any error in HSE06's gap passes into these energies. One pair of parabolas doesn't describe so long a move, so the phonons' energy, the Huang–Rhys factor and the barrier can't be trusted. This isn't the light of a transition within Ce's own d or f shells, which wasn't calculated. By these energies so much of what the capture frees goes to phonons that it would hardly give light, so its peak and width are only for information. In our tests in GaN, this method's emission peaks were 0.15 to 0.9 eV too low.", "At a charge of −3 at least one starting structure didn't settle, or rearranged the whole cell, and is left out. Where Ce has a partly filled d or f shell, its levels are less sure, since r²SCAN misplaces such a shell. The spin isn't settled, since with one unpaired electron the charge of 0 lies only about 0.03 eV higher than with three. Spin–orbit coupling is left out, though it is strong in the f shell of Ce.", "N₂ is taken as no richer than at 1000 K and 1 bar, and all else is at 0 K. With the Fermi level less than 0.63 eV above the valence-band top its energy is below zero, so it would form until it had pushed the Fermi level back.", "The size correction reaches 2.0 eV, so the energy at a charge of +3 is less sure. The charge +1 is stable by only 0.09 eV, which is within this method's error, so it may not be stable at all. Each charge's spin was chosen at a k-point that splits degenerate levels, and in PBEsol unless another came close there, so a higher one may be the true one. Only the nearest neighbours are listed, so longer bonds may be left out. HSE06 often makes so wide a gap too narrow, by a few tenths of an eV or, in the widest, by over 2 eV, so levels may lie further from one edge or both than is given, and one just inside the true gap may be missed. The edges' error also passes into the formation energies of charged states, and of those with a shallow or localised carrier."]}, "run_times": {"this_property": ["Our DFT code, r²SCAN single point (22 atoms, 75 k-points): 10 s on 4 vCPUs (Intel Xeon).", "Our DFT code, HSE06 single point with band energies (22 atoms, 75 k-points, bands at 4 k-points): 1.8 min on 16 vCPUs (Intel Xeon).", "Our DFT code, r²SCAN single point with band energies (22 atoms, 75 k-points, bands at 4 k-points): 12 s on 4 vCPUs (Intel Xeon).", "Our DFT code, r²SCAN DFPT Γ-point phonons, permittivity and Born charges with their ground state (22 atoms, 75 k-points, further k-points of its own for the field's response): 41 s on 16 vCPUs (AMD EPYC).", "pydefect, finite-size charge corrections, 43 runs: 1 to 4 s each on 4 vCPUs, summing to 1.7 min.", "Its runs, timed or not, include those on the perfect crystal, and any on an element, but not those behind its hull of competing phases."]}}